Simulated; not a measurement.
{"material": "Na on CdZnTe₂(001)", "family": "semiconductors under one contact", "design": {"semiconductor": "CdZnTe2", "face": "(001)", "contact": "Na"}, "name": "Na on CdZnTe₂(001)", "semiconductor": "CdZnTe2", "semiconductor_face": "(001)", "contact": "Na", "contact_structure": "bcc", "contact_space_group": "Im-3m", "spin": "none, so any magnetic order is left out", "terminating_element": null, "segregated_element": null, "method": "Periodic cells of alternating semiconductor and contact, each with two interfaces and its own orientation of the contact, which takes the strain. The learned potential PET-MAD chose each cell's endings and arrangement. Our DFT code then relaxed all but the semiconductor's middle in r²SCAN (PAW, 480 eV). A barrier joins r²SCAN's Fermi level to the bulk's HSE06 band edges through the electrostatic potential in that middle, with spin–orbit coupling in the valence edge. It and the interface energy are means of the cell's two interfaces. The interface energy is against the bulk semiconductor and the strained contact, whose strain energy is the learned potential's, at the chemical potentials given, which are in the middle of any range that is left free, and against the pure element for any added atoms. That with no reservoir has each cell at the potentials that favour it least, of those that the two crystals allow with the difference between the two mixed elements held as given. A relaxation has settled once its forces are under 0.12 eV/Å and the next step promises under 0.03 eV, or once they are under 0.35 eV/Å and two steps have gained under 0.03 eV.", "check_against_measurements": {"summary": "The calculated electron barriers were compared with 84 published values, for cleanly laid metals and a few silicides on 16 semiconductors, and their difference between two semiconductors under one contact was 0.42 eV off (root mean square), or 0.38 eV without two partly finished cases. Diamond, SiC, GaN and ZnO were then set aside, as their barriers had been 0.6 to 1.2 eV off in separate checks of changing the contact, and on the other eleven it was 0.30 eV off, against 0.58 eV for predicting none, with barriers that were 0.16 eV too low on average, and nearly 0.4 eV on ZnS, ZnTe and CdTe. The difference between two contacts on one III–V crystal was worse than predicting none, and so was that between two nitrides or other such compounds on Si or Ge. On Ge, counting a later comparison, six of the seven contacts that were calculated under 0.35 eV measure 0.49 to 0.60. The ordered alloys, InAs, GaSb, AlSb, AlP, BP, BAs, BeTe, CdSe, the polar faces of CdS, compound contacts on any of these but Si and Ge, hole barriers, interface energies and the effect of changing the face are unchecked.", "properties": {"electron barrier": {"bar": "missed, with an error in a change of 0.42 eV, against a bar of 0.40 and 1.50 for predicting no change, once two partly finished cases are counted", "least_change_taken_as_resolved": "0.45 eV"}}, "failed": {"a barrier's change between two contacts on one III–V crystal": "an error in a change of 0.22 eV, against a bar of 0.40 and 0.17 for predicting no change", "a barrier's change between two nitrides or other such compounds on Si or Ge": "an error in a change of 0.36 eV, against a bar of 0.40 and 0.26 for predicting no change"}}, "notes": ["every interface is clean and at 0 K; the search lets the outer 3 to 4 Å of each crystal mix, which for a reactive metal can take up most or all of the contact, as that may be only 11 Å thick", "the search is short and can miss the lowest arrangement, and the barriers have no image lowering or band bending", "the k-mesh is shifted to leave out the zone's centre, so states at a band's very edge aren't sampled; a negative barrier means that the Fermi level lies in the band, and its size is rough", "VASP supplied the band edges' small steps from the k-mesh to the true extrema, and the spin–orbit shift", "the two mixed elements' chemical potentials differ as the energies of formation of CdTe and ZnTe do, or as nearly as the contact allows", "CdZnTe₂ is an ordered crystal, which stands for the alloy with equal parts", "a parent compound's calculated gap is 0.2 to 0.4 eV too narrow, so this crystal's is probably narrower than the real alloy's"], "caution": "Some of these results are doubtful; see the notes after them.", "electron_barrier_eV": 0.07, "hole_barrier_eV": 1.41, "hse06_band_gap_eV": 1.48, "interface_energy_J_per_m2": -2.61, "interface_energy_with_no_reservoir_J_per_m2": -2.2, "values_are": "means over the cells", "cells_without_a_result": 0, "barrier_standard_error_eV": 0.13, "barrier_standard_error_is": "from the difference between a cell's two interfaces", "chemical_potentials_against_the_elements_eV": {"Cd": -0.56, "Zn": -0.56, "Te": -0.56, "Na": 0.0}, "cells": [{"contact_face": "(100)", "contact_strains_percent": [-5.4, -5.4], "area_angstrom2": 79.8, "formula": "Cd16Na30Te39Zn16", "electron_barrier_eV": -0.04, "hole_barrier_eV": 1.52, "interface_energy_J_per_m2": -2.68, "rough_electron_barriers_at_the_semiconductors_upper_and_lower_faces_from_the_field_in_its_middle_eV": [-0.09, 0.01], "depth_of_the_deepest_atom_whose_bonding_differs_from_the_bulks_angstrom": 4.9, "k_mesh": [4, 4, 1], "largest_force_eV_per_angstrom": 0.051, "relaxation_settled": true, "thickest_mixed_layer_angstrom": 8.2, "contact_atoms": 30, "contact_atoms_over_3.6_angstrom_from_the_semiconductors": 0, "structure_from_the_learned_potential": {"lattice_angstrom": [[8.936, 0.0, 0.0], [0.0, 8.936, 0.0], [1.003, -0.045, 39.099]], "species": ["Te", "Te", "Te", "Te", "Na", "Na", "Na", "Na", "Na", "Te", "Cd", "Na", "Cd", "Cd", "Cd", "Na", "Na", "Na", "Na", "Te", "Te", "Te", "Te", "Zn", "Zn", "Zn", "Zn", "Te", "Te", "Te", "Te", "Cd", "Cd", "Cd", "Cd", "Te", "Te", "Te", "Te", "Zn", "Zn", "Zn", "Zn", "Te", "Te", "Te", "Te", "Cd", "Cd", "Cd", "Cd", "Te", "Te", "Te", "Te", "Zn", "Zn", "Zn", "Zn", "Te", "Te", "Te", "Te", "Cd", "Cd", "Cd", "Cd", "Te", "Te", "Te", "Te", "Zn", "Zn", "Zn", "Zn", "Na", "Na", "Na", "Na", "Te", "Te", "Te", "Na", "Na", "Na", "Na", "Na", "Na", "Te", "Te", "Te", "Na", "Na", "Na", "Na", "Na", "Na", "Na", "Na", "Na", "Na"], "cartesian_positions_angstrom": [[8.11, 6.005, -18.152], [2.308, 2.504, -17.784], [6.848, 1.342, -16.526], [4.002, 6.646, -15.556], [7.077, 7.219, -15.314], [3.928, 0.868, -15.628], [5.456, 3.778, -14.641], [9.048, 2.112, -12.481], [2.046, 5.33, -13.558], [7.945, 4.939, -13.307], [5.898, 0.72, -12.974], [5.262, 6.564, -12.474], [8.597, 7.872, -12.432], [3.621, 2.501, -12.442], [2.54, -0.198, -12.959], [6.775, 4.356, -10.196], [2.217, 4.466, -9.988], [2.222, 8.9, -9.869], [6.713, 0.057, -9.92], [4.477, 6.66, -9.469], [8.914, 6.73, -9.436], [4.466, 2.214, -9.434], [0.023, 2.232, -9.371], [-0.002, -0.032, -7.805], [-0.011, 4.473, -7.815], [4.474, -0.034, -7.818], [4.484, 4.46, -7.838], [6.702, 8.936, -6.376], [6.702, 4.468, -6.376], [2.234, 0.0, -6.376], [2.234, 4.468, -6.376], [6.702, 6.702, -4.653], [6.702, 2.234, -4.653], [2.234, 6.702, -4.653], [2.234, 2.234, -4.653], [8.936, 6.702, -2.929], [0.0, 2.234, -2.929], [4.468, 6.702, -2.929], [4.468, 2.234, -2.929], [0.0, 0.0, -1.464], [0.0, 4.468, -1.464], [4.468, 0.0, -1.464], [4.468, 4.468, -1.464], [6.702, 8.936, 0.0], [6.702, 4.468, 0.0], [2.234, 0.0, 0.0], [2.234, 4.468, 0.0], [6.702, 6.702, 1.724], [6.702, 2.234, 1.724], [2.234, 6.702, 1.724], [2.234, 2.234, 1.724], [8.936, 6.702, 3.447], [0.0, 2.234, 3.447], [4.468, 6.702, 3.447], [4.468, 2.234, 3.447], [0.0, 0.0, 4.912], [0.0, 4.468, 4.912], [4.468, 0.0, 4.912], [4.468, 4.468, 4.912], [6.702, 8.936, 6.376], [6.702, 4.468, 6.376], [2.234, 0.0, 6.376], [2.234, 4.468, 6.376], [6.798, 6.695, 8.069], [6.739, 2.242, 8.056], [2.29, 6.696, 8.056], [2.243, 2.24, 8.06], [4.479, 2.249, 9.829], [4.515, 6.645, 9.83], [8.987, 6.667, 9.967], [8.918, 2.273, 9.974], [1.323, 4.405, 11.045], [1.29, 8.997, 10.812], [3.77, 4.467, 11.33], [3.69, -0.036, 11.111], [6.598, 1.97, 12.028], [6.707, 6.653, 12.049], [2.181, 6.842, 12.684], [2.635, 2.093, 12.99], [5.373, 4.351, 13.618], [4.963, 8.773, 13.578], [0.335, 6.663, 15.641], [6.102, 6.707, 15.45], [5.024, 2.099, 15.574], [8.435, 0.507, 16.57], [8.284, 3.759, 15.452], [2.889, 4.879, 15.419], [2.947, 8.375, 15.835], [2.062, 2.221, 16.625], [4.608, 6.838, 18.278], [6.757, 2.584, 18.016], [1.574, 6.901, 18.465], [7.487, 5.555, 18.316], [3.949, 3.857, 18.503], [9.488, 2.661, 19.697], [4.275, 0.846, 18.891], [1.598, -0.102, 22.09], [6.533, 7.811, 20.959], [3.268, 5.588, 21.309], [0.87, 3.611, 23.05], [6.333, 3.425, 21.032]]}, "structure_relaxed_in_r2scan": {"lattice_angstrom": [[8.936, 0.0, 0.0], [0.0, 8.936, 0.0], [1.144, 0.14, 39.108]], "species": ["Te", "Te", "Te", "Te", "Na", "Na", "Na", "Na", "Na", "Te", "Cd", "Na", "Cd", "Cd", "Cd", "Na", "Na", "Na", "Na", "Te", "Te", "Te", "Te", "Zn", "Zn", "Zn", "Zn", "Te", "Te", "Te", "Te", "Cd", "Cd", "Cd", "Cd", "Te", "Te", "Te", "Te", "Zn", "Zn", "Zn", "Zn", "Te", "Te", "Te", "Te", "Cd", "Cd", "Cd", "Cd", "Te", "Te", "Te", "Te", "Zn", "Zn", "Zn", "Zn", "Te", "Te", "Te", "Te", "Cd", "Cd", "Cd", "Cd", "Te", "Te", "Te", "Te", "Zn", "Zn", "Zn", "Zn", "Na", "Na", "Na", "Na", "Te", "Te", "Te", "Na", "Na", "Na", "Na", "Na", "Na", "Te", "Te", "Te", "Na", "Na", "Na", "Na", "Na", "Na", "Na", "Na", "Na", "Na"], "cartesian_positions_angstrom": [[8.006, 5.72, -18.25], [2.506, 2.458, -17.656], [7.088, 1.1, -16.666], [3.736, 6.861, -15.619], [6.987, 7.128, -15.493], [4.202, 0.966, -15.515], [5.251, 4.031, -14.565], [9.202, 2.281, -12.469], [1.949, 5.421, -13.513], [7.84, 5.044, -13.398], [6.165, 1.076, -13.03], [5.188, 6.942, -12.528], [8.54, 8.0, -12.663], [3.61, 2.367, -12.589], [2.365, -0.215, -13.042], [6.727, 4.314, -10.466], [2.252, 4.438, -10.092], [2.234, 8.902, -10.008], [6.729, 0.046, -10.025], [4.493, 6.665, -9.455], [8.924, 6.718, -9.435], [4.476, 2.205, -9.432], [0.008, 2.237, -9.351], [0.002, -0.054, -7.831], [-0.021, 4.506, -7.852], [4.471, -0.034, -7.85], [4.492, 4.445, -7.865], [6.702, 8.936, -6.376], [6.702, 4.468, -6.376], [2.234, 0.0, -6.376], [2.234, 4.468, -6.376], [6.702, 6.702, -4.653], [6.702, 2.234, -4.653], [2.234, 6.702, -4.653], [2.234, 2.234, -4.653], [8.936, 6.702, -2.929], [0.0, 2.234, -2.929], [4.468, 6.702, -2.929], [4.468, 2.234, -2.929], [0.0, 0.0, -1.464], [0.0, 4.468, -1.464], [4.468, 0.0, -1.464], [4.468, 4.468, -1.464], [6.702, 8.936, 0.0], [6.702, 4.468, 0.0], [2.234, 0.0, 0.0], [2.234, 4.468, 0.0], [6.702, 6.702, 1.724], [6.702, 2.234, 1.724], [2.234, 6.702, 1.724], [2.234, 2.234, 1.724], [8.936, 6.702, 3.447], [0.0, 2.234, 3.447], [4.468, 6.702, 3.447], [4.468, 2.234, 3.447], [0.0, 0.0, 4.912], [0.0, 4.468, 4.912], [4.468, 0.0, 4.912], [4.468, 4.468, 4.912], [6.702, 8.936, 6.376], [6.702, 4.468, 6.376], [2.234, 0.0, 6.376], [2.234, 4.468, 6.376], [6.728, 6.717, 8.146], [6.694, 2.22, 8.095], [2.142, 6.697, 8.092], [2.176, 2.24, 8.063], [4.406, 2.192, 9.817], [4.382, 6.59, 9.825], [8.929, 6.591, 10.002], [8.927, 2.175, 9.868], [0.666, 4.045, 11.957], [1.208, 8.899, 10.77], [3.046, 4.349, 11.017], [3.626, -0.071, 11.147], [6.568, 2.476, 12.044], [6.554, 6.551, 12.058], [2.259, 6.606, 12.75], [2.801, 2.184, 13.117], [4.906, 4.597, 13.826], [5.105, 8.949, 13.495], [0.308, 6.814, 15.738], [6.067, 6.857, 15.557], [5.095, 2.194, 15.637], [8.596, 0.786, 16.191], [8.02, 4.167, 14.675], [2.454, 4.669, 15.671], [3.114, 8.247, 15.808], [2.316, 1.968, 16.995], [4.654, 6.86, 18.406], [6.963, 2.566, 17.943], [1.561, 7.44, 18.592], [7.642, 5.507, 18.198], [4.194, 3.883, 18.544], [9.719, 2.626, 19.746], [4.508, 0.886, 18.991], [2.144, -0.002, 22.57], [6.667, 7.853, 20.865], [3.344, 5.664, 21.244], [1.017, 3.696, 23.093], [6.669, 3.406, 20.96]]}}, {"contact_face": "(110)", "contact_strains_percent": [5.8, -0.2], "area_angstrom2": 79.8, "formula": "Cd15Na29Te39Zn16", "electron_barrier_eV": 0.01, "hole_barrier_eV": 1.47, "interface_energy_J_per_m2": -2.67, "rough_electron_barriers_at_the_semiconductors_upper_and_lower_faces_from_the_field_in_its_middle_eV": [-0.07, 0.09], "depth_of_the_deepest_atom_whose_bonding_differs_from_the_bulks_angstrom": 4.9, "k_mesh": [4, 2, 1], "largest_force_eV_per_angstrom": 0.085, "relaxation_settled": true, "thickest_mixed_layer_angstrom": 7.6, "contact_atoms": 29, "contact_atoms_over_3.6_angstrom_from_the_semiconductors": 0, "structure_from_the_learned_potential": {"lattice_angstrom": [[4.468, 4.468, 0.0], [-8.936, 8.936, 0.0], [1.785, 3.434, 38.86]], "species": ["Te", "Te", "Te", "Na", "Na", "Na", "Na", "Na", "Cd", "Te", "Te", "Na", "Na", "Cd", "Cd", "Na", "Na", "Na", "Na", "Te", "Te", "Te", "Te", "Zn", "Zn", "Zn", "Zn", "Te", "Te", "Te", "Te", "Cd", "Cd", "Cd", "Cd", "Te", "Te", "Te", "Te", "Zn", "Zn", "Zn", "Zn", "Te", "Te", "Te", "Te", "Cd", "Cd", "Cd", "Cd", "Te", "Te", "Te", "Te", "Zn", "Zn", "Zn", "Zn", "Te", "Te", "Te", "Te", "Cd", "Cd", "Cd", "Cd", "Te", "Te", "Te", "Te", "Na", "Na", "Na", "Zn", "Na", "Na", "Na", "Zn", "Te", "Zn", "Zn", "Te", "Te", "Na", "Na", "Na", "Na", "Na", "Na", "Te", "Te", "Te", "Na", "Na", "Na", "Na", "Na", "Na"], "cartesian_positions_angstrom": [[-1.721, 6.237, -16.906], [-4.198, 10.389, -17.201], [-0.086, 1.793, -16.684], [-7.03, 8.394, -16.022], [2.694, 3.227, -15.764], [1.283, 6.601, -15.736], [-3.17, 8.271, -15.03], [-0.774, 4.268, -14.798], [-3.699, 4.264, -13.25], [1.886, 4.6, -13.228], [-6.055, 8.488, -13.163], [0.35, 1.743, -12.711], [-4.668, 11.363, -12.542], [-1.128, 6.799, -12.419], [-3.962, 6.854, -12.103], [2.188, 4.52, -10.148], [-2.241, 4.382, -10.058], [-6.638, 8.882, -10.055], [-2.197, 9.064, -9.989], [-0.038, 6.691, -9.474], [0.018, 2.205, -9.478], [-4.471, 11.201, -9.427], [-4.431, 6.715, -9.266], [0.005, 8.833, -7.787], [-4.474, 9.053, -7.788], [-0.005, 0.038, -7.851], [0.012, 4.399, -7.847], [-2.234, 8.936, -6.376], [-6.702, 8.936, -6.376], [2.234, 4.468, -6.376], [-2.234, 4.468, -6.376], [-2.234, 6.702, -4.653], [-6.702, 6.702, -4.653], [2.234, 2.234, -4.653], [2.234, 6.702, -4.653], [0.0, 6.702, -2.929], [-4.468, 6.702, -2.929], [-4.468, 11.169, -2.929], [0.0, 2.234, -2.929], [0.0, 8.936, -1.464], [-4.468, 8.936, -1.464], [0.0, 0.0, -1.464], [0.0, 4.468, -1.464], [-2.234, 8.936, 0.0], [-6.702, 8.936, 0.0], [2.234, 4.468, 0.0], [-2.234, 4.468, 0.0], [-2.234, 6.702, 1.724], [-6.702, 6.702, 1.724], [2.234, 2.234, 1.724], [2.234, 6.702, 1.724], [0.0, 6.702, 3.447], [-4.468, 6.702, 3.447], [-4.468, 11.169, 3.447], [0.0, 2.234, 3.447], [0.0, 8.936, 4.912], [-4.468, 8.936, 4.912], [0.0, 0.0, 4.912], [0.0, 4.468, 4.912], [-2.234, 8.936, 6.376], [-6.702, 8.936, 6.376], [2.234, 4.468, 6.376], [-2.234, 4.468, 6.376], [-2.271, 6.709, 8.079], [-6.656, 6.72, 8.082], [2.297, 2.253, 8.083], [2.118, 6.655, 8.065], [-0.031, 2.206, 9.731], [-0.058, 6.612, 9.922], [-4.48, 6.808, 9.954], [-4.37, 11.272, 10.02], [-2.394, 4.419, 10.482], [-2.159, 8.972, 10.594], [-6.621, 9.179, 10.918], [3.51, 4.729, 11.33], [0.659, 4.078, 11.953], [-0.114, 7.13, 12.929], [-4.184, 6.562, 13.035], [-3.958, 11.134, 12.869], [-1.977, 4.373, 13.68], [3.204, 3.635, 13.606], [-1.499, 1.563, 13.718], [-7.577, 10.515, 13.961], [-2.261, 9.176, 13.874], [1.019, 4.258, 15.736], [-4.898, 9.827, 15.603], [-2.167, 6.786, 16.039], [-3.972, 4.435, 16.197], [-7.444, 7.812, 15.637], [-0.633, 1.664, 16.546], [-4.898, 7.199, 17.333], [-5.382, 12.266, 17.661], [-1.284, 4.334, 18.041], [-2.934, 6.424, 19.59], [-1.888, 11.123, 20.09], [-5.621, 9.622, 18.962], [-4.958, 13.908, 20.109], [1.158, 3.536, 19.69], [1.225, 7.5, 20.17]]}, "structure_relaxed_in_r2scan": {"lattice_angstrom": [[4.468, 4.468, 0.0], [-8.936, 8.936, 0.0], [1.605, 3.377, 39.017]], "species": ["Te", "Te", "Te", "Na", "Na", "Na", "Na", "Na", "Cd", "Te", "Te", "Na", "Na", "Cd", "Cd", "Na", "Na", "Na", "Na", "Te", "Te", "Te", "Te", "Zn", "Zn", "Zn", "Zn", "Te", "Te", "Te", "Te", "Cd", "Cd", "Cd", "Cd", "Te", "Te", "Te", "Te", "Zn", "Zn", "Zn", "Zn", "Te", "Te", "Te", "Te", "Cd", "Cd", "Cd", "Cd", "Te", "Te", "Te", "Te", "Zn", "Zn", "Zn", "Zn", "Te", "Te", "Te", "Te", "Cd", "Cd", "Cd", "Cd", "Te", "Te", "Te", "Te", "Na", "Na", "Na", "Zn", "Na", "Na", "Na", "Zn", "Te", "Zn", "Zn", "Te", "Te", "Na", "Na", "Na", "Na", "Na", "Na", "Te", "Te", "Te", "Na", "Na", "Na", "Na", "Na", "Na"], "cartesian_positions_angstrom": [[-1.419, 6.403, -16.999], [-4.127, 10.27, -17.349], [-0.005, 1.732, -16.876], [-7.058, 8.282, -16.195], [2.707, 2.775, -15.7], [1.554, 6.473, -15.659], [-3.237, 8.226, -15.152], [-0.592, 4.247, -14.951], [-3.355, 4.163, -13.339], [2.058, 4.392, -13.305], [-6.166, 8.642, -13.28], [0.242, 1.762, -12.764], [-4.561, 11.359, -12.568], [-1.274, 6.867, -12.796], [-4.45, 6.537, -12.291], [2.164, 4.517, -10.269], [-2.244, 4.436, -10.155], [-6.636, 8.927, -10.169], [-2.212, 8.965, -10.141], [-0.029, 6.701, -9.467], [-0.001, 2.219, -9.454], [-4.449, 11.188, -9.41], [-4.448, 6.716, -9.294], [-0.001, 8.856, -7.824], [-4.47, 9.008, -7.809], [-0.006, 0.036, -7.865], [0.008, 4.45, -7.868], [-2.234, 8.936, -6.376], [-6.702, 8.936, -6.376], [2.234, 4.468, -6.376], [-2.234, 4.468, -6.376], [-2.234, 6.702, -4.653], [-6.702, 6.702, -4.653], [2.234, 2.234, -4.653], [2.234, 6.702, -4.653], [0.0, 6.702, -2.929], [-4.468, 6.702, -2.929], [-4.468, 11.169, -2.929], [0.0, 2.234, -2.929], [0.0, 8.936, -1.464], [-4.468, 8.936, -1.464], [0.0, 0.0, -1.464], [0.0, 4.468, -1.464], [-2.234, 8.936, 0.0], [-6.702, 8.936, 0.0], [2.234, 4.468, 0.0], [-2.234, 4.468, 0.0], [-2.234, 6.702, 1.724], [-6.702, 6.702, 1.724], [2.234, 2.234, 1.724], [2.234, 6.702, 1.724], [0.0, 6.702, 3.447], [-4.468, 6.702, 3.447], [-4.468, 11.169, 3.447], [0.0, 2.234, 3.447], [0.0, 8.936, 4.912], [-4.468, 8.936, 4.912], [0.0, 0.0, 4.912], [0.0, 4.468, 4.912], [-2.234, 8.936, 6.376], [-6.702, 8.936, 6.376], [2.234, 4.468, 6.376], [-2.234, 4.468, 6.376], [-2.251, 6.712, 8.092], [-6.674, 6.723, 8.101], [2.276, 2.265, 8.11], [2.131, 6.647, 8.1], [-0.029, 2.191, 9.748], [-0.057, 6.653, 9.918], [-4.475, 6.8, 9.935], [-4.395, 11.35, 9.981], [-2.351, 4.431, 10.551], [-2.235, 9.023, 10.67], [-6.498, 9.185, 10.945], [3.673, 4.789, 11.57], [0.761, 4.036, 11.978], [-0.118, 7.158, 12.979], [-4.245, 6.6, 13.072], [-3.964, 11.366, 12.832], [-1.928, 4.451, 13.696], [3.173, 3.65, 13.902], [-1.712, 1.545, 13.651], [-7.546, 10.326, 13.821], [-2.334, 9.225, 13.855], [0.801, 4.144, 15.691], [-4.98, 9.793, 15.577], [-2.124, 6.79, 15.905], [-3.835, 4.295, 16.225], [-7.348, 7.575, 15.674], [-0.676, 1.292, 16.377], [-4.76, 7.103, 17.377], [-5.225, 12.048, 17.796], [-1.357, 3.799, 18.104], [-2.775, 6.204, 19.551], [-1.888, 11.005, 20.059], [-5.451, 9.471, 19.121], [-5.015, 14.076, 19.996], [1.217, 3.448, 19.642], [1.172, 7.456, 20.352]]}}, {"contact_face": "(310)", "contact_strains_percent": [-0.2, -5.4], "area_angstrom2": 79.8, "formula": "Cd16Na27Te38Zn15", "electron_barrier_eV": 0.22, "hole_barrier_eV": 1.25, "interface_energy_J_per_m2": -2.48, "rough_electron_barriers_at_the_semiconductors_upper_and_lower_faces_from_the_field_in_its_middle_eV": [0.6, -0.15], "depth_of_the_deepest_atom_whose_bonding_differs_from_the_bulks_angstrom": 4.9, "k_mesh": [4, 4, 1], "largest_force_eV_per_angstrom": 0.094, "relaxation_settled": true, "thickest_mixed_layer_angstrom": 7.6, "contact_atoms": 27, "contact_atoms_over_3.6_angstrom_from_the_semiconductors": 0, "structure_from_the_learned_potential": {"lattice_angstrom": [[8.936, 0.0, 0.0], [0.0, 8.936, 0.0], [-1.192, -2.026, 37.148]], "species": ["Te", "Te", "Te", "Te", "Na", "Na", "Na", "Na", "Te", "Cd", "Cd", "Na", "Na", "Cd", "Cd", "Na", "Na", "Na", "Na", "Te", "Te", "Te", "Te", "Zn", "Zn", "Zn", "Zn", "Te", "Te", "Te", "Te", "Cd", "Cd", "Cd", "Cd", "Te", "Te", "Te", "Te", "Zn", "Zn", "Zn", "Zn", "Te", "Te", "Te", "Te", "Cd", "Cd", "Cd", "Cd", "Te", "Te", "Te", "Te", "Zn", "Zn", "Zn", "Zn", "Te", "Te", "Te", "Te", "Cd", "Cd", "Cd", "Cd", "Te", "Te", "Te", "Te", "Zn", "Zn", "Zn", "Na", "Na", "Na", "Na", "Te", "Na", "Te", "Na", "Te", "Na", "Te", "Na", "Na", "Na", "Na", "Na", "Na", "Na", "Te", "Na", "Na", "Na"], "cartesian_positions_angstrom": [[10.581, 6.513, -18.328], [3.817, 2.119, -17.416], [6.173, 6.889, -15.766], [8.539, 2.856, -15.328], [9.048, 6.013, -15.522], [2.635, 2.025, -14.468], [6.057, 1.008, -15.394], [4.518, 7.259, -12.931], [10.612, 8.123, -13.614], [4.083, 3.962, -12.584], [6.972, 4.341, -13.222], [8.908, 1.707, -12.483], [7.916, 7.277, -12.4], [5.604, 1.5, -12.24], [10.085, 4.888, -12.671], [6.702, 0.001, -9.682], [2.246, 8.85, -10.326], [2.228, 4.44, -9.831], [6.741, 4.464, -10.069], [4.438, 2.237, -9.42], [4.483, 6.706, -9.53], [0.009, 2.2, -9.415], [8.96, 6.718, -9.408], [0.044, -0.02, -7.817], [-0.016, 4.48, -7.818], [4.424, -0.05, -7.833], [4.489, 4.515, -7.837], [6.702, 8.936, -6.376], [6.702, 4.468, -6.376], [2.234, 0.0, -6.376], [2.234, 4.468, -6.376], [6.702, 6.702, -4.653], [6.702, 2.234, -4.653], [2.234, 6.702, -4.653], [2.234, 2.234, -4.653], [8.936, 6.702, -2.929], [0.0, 2.234, -2.929], [4.468, 6.702, -2.929], [4.468, 2.234, -2.929], [0.0, 0.0, -1.464], [0.0, 4.468, -1.464], [4.468, 0.0, -1.464], [4.468, 4.468, -1.464], [6.702, 8.936, 0.0], [6.702, 4.468, 0.0], [2.234, 0.0, 0.0], [2.234, 4.468, 0.0], [6.702, 6.702, 1.724], [6.702, 2.234, 1.724], [2.234, 6.702, 1.724], [2.234, 2.234, 1.724], [8.936, 6.702, 3.447], [0.0, 2.234, 3.447], [4.468, 6.702, 3.447], [4.468, 2.234, 3.447], [0.0, 0.0, 4.912], [0.0, 4.468, 4.912], [4.468, 0.0, 4.912], [4.468, 4.468, 4.912], [6.702, 8.936, 6.376], [6.702, 4.468, 6.376], [2.234, 0.0, 6.376], [2.234, 4.468, 6.376], [6.594, 6.688, 8.066], [6.616, 2.254, 8.076], [2.247, 6.705, 8.042], [2.309, 2.223, 8.065], [8.933, 6.569, 9.84], [4.404, 6.704, 9.898], [0.036, 2.272, 9.86], [4.467, 2.272, 9.942], [3.332, 4.491, 10.876], [8.254, -0.041, 10.736], [1.086, 4.219, 11.629], [4.051, 8.92, 11.934], [6.631, 6.028, 11.829], [0.697, 7.096, 12.967], [6.693, 2.693, 11.97], [7.049, 8.831, 13.071], [0.689, 1.483, 13.749], [8.494, 4.385, 13.863], [2.772, 5.018, 14.364], [2.786, 8.368, 14.741], [9.782, 7.53, 17.031], [4.73, 4.143, 16.609], [5.185, 1.248, 15.418], [5.739, 6.907, 15.406], [7.628, 3.132, 16.607], [2.493, 2.245, 17.424], [6.5, 5.805, 18.662], [8.857, 1.435, 19.345], [3.235, 5.869, 18.999], [7.05, -0.114, 17.486], [5.395, 10.706, 19.462], [8.925, 7.167, 20.607], [2.431, 3.174, 21.209]]}, "structure_relaxed_in_r2scan": {"lattice_angstrom": [[8.936, 0.0, 0.0], [0.0, 8.936, 0.0], [-1.227, -1.837, 37.342]], "species": ["Te", "Te", "Te", "Te", "Na", "Na", "Na", "Na", "Te", "Cd", "Cd", "Na", "Na", "Cd", "Cd", "Na", "Na", "Na", "Na", "Te", "Te", "Te", "Te", "Zn", "Zn", "Zn", "Zn", "Te", "Te", "Te", "Te", "Cd", "Cd", "Cd", "Cd", "Te", "Te", "Te", "Te", "Zn", "Zn", "Zn", "Zn", "Te", "Te", "Te", "Te", "Cd", "Cd", "Cd", "Cd", "Te", "Te", "Te", "Te", "Zn", "Zn", "Zn", "Zn", "Te", "Te", "Te", "Te", "Cd", "Cd", "Cd", "Cd", "Te", "Te", "Te", "Te", "Zn", "Zn", "Zn", "Na", "Na", "Na", "Na", "Te", "Na", "Te", "Na", "Te", "Na", "Te", "Na", "Na", "Na", "Na", "Na", "Na", "Na", "Te", "Na", "Na", "Na"], "cartesian_positions_angstrom": [[10.574, 6.391, -18.31], [3.883, 2.059, -17.402], [6.146, 6.839, -15.704], [8.547, 2.838, -15.437], [9.05, 5.979, -15.645], [2.638, 1.949, -14.526], [6.092, 0.974, -15.478], [4.423, 7.153, -13.02], [10.531, 8.124, -13.621], [4.166, 3.938, -12.784], [7.05, 4.459, -13.352], [8.845, 1.798, -12.533], [7.793, 7.379, -12.556], [5.494, 1.396, -12.367], [10.127, 4.988, -12.776], [6.695, 0.03, -9.767], [2.224, 8.79, -10.457], [2.235, 4.448, -9.939], [6.74, 4.458, -10.187], [4.438, 2.242, -9.442], [4.476, 6.706, -9.489], [0.028, 2.204, -9.407], [8.936, 6.711, -9.423], [0.045, -0.032, -7.836], [-0.017, 4.484, -7.842], [4.42, -0.043, -7.849], [4.487, 4.506, -7.852], [6.702, 8.936, -6.376], [6.702, 4.468, -6.376], [2.234, 0.0, -6.376], [2.234, 4.468, -6.376], [6.702, 6.702, -4.653], [6.702, 2.234, -4.653], [2.234, 6.702, -4.653], [2.234, 2.234, -4.653], [8.936, 6.702, -2.929], [0.0, 2.234, -2.929], [4.468, 6.702, -2.929], [4.468, 2.234, -2.929], [0.0, 0.0, -1.464], [0.0, 4.468, -1.464], [4.468, 0.0, -1.464], [4.468, 4.468, -1.464], [6.702, 8.936, 0.0], [6.702, 4.468, 0.0], [2.234, 0.0, 0.0], [2.234, 4.468, 0.0], [6.702, 6.702, 1.724], [6.702, 2.234, 1.724], [2.234, 6.702, 1.724], [2.234, 2.234, 1.724], [8.936, 6.702, 3.447], [0.0, 2.234, 3.447], [4.468, 6.702, 3.447], [4.468, 2.234, 3.447], [0.0, 0.0, 4.912], [0.0, 4.468, 4.912], [4.468, 0.0, 4.912], [4.468, 4.468, 4.912], [6.702, 8.936, 6.376], [6.702, 4.468, 6.376], [2.234, 0.0, 6.376], [2.234, 4.468, 6.376], [6.522, 6.699, 8.122], [6.542, 2.241, 8.136], [2.258, 6.716, 8.092], [2.264, 2.22, 8.123], [8.894, 6.617, 9.815], [4.364, 6.632, 9.886], [-0.04, 2.387, 9.869], [4.39, 2.237, 9.914], [4.17, 4.442, 11.69], [8.252, 0.031, 10.674], [1.678, 4.336, 11.4], [4.253, 8.872, 11.924], [6.674, 6.012, 11.994], [0.936, 7.06, 12.858], [6.675, 2.875, 12.183], [7.208, 8.882, 13.095], [0.857, 1.688, 13.501], [8.822, 4.526, 14.177], [3.08, 4.751, 14.391], [2.841, 8.562, 14.794], [9.489, 7.054, 16.467], [4.717, 4.058, 16.983], [5.364, 1.328, 15.355], [5.711, 6.831, 15.381], [7.702, 3.3, 16.663], [2.52, 1.85, 17.198], [6.486, 5.849, 18.8], [8.866, 1.47, 19.374], [3.176, 5.997, 19.06], [7.118, -0.191, 17.541], [5.392, 10.732, 19.394], [8.968, 7.303, 20.597], [2.486, 3.209, 21.097]]}}], "notes_on_the_results": {"notes": ["in cells 1, 2 and 3 the two interfaces together are rich in the semiconductor's anions, as the search could choose among a face's endings and add atoms; a real contact with fewer to draw on could have another barrier", "in cells 1, 2 and 3 none of the contact's atoms is clear of the semiconductor's, so the Fermi level is the reacted layer's, which needn't be a metal", "at electron barriers under 0.16 eV the Fermi level is inside r²SCAN's own conduction band, whose electrons may hold the barrier up", "in all of its cells the two crystals have mixed, so the interface isn't abrupt: the barrier there is that of the mixed layer found, and not of the contact's own crystal and face, and the interface energy includes the heat of that reaction, as far as this thin cell and short search let it go", "the search could add or remove atoms at the chemical potentials given, as if from a reservoir, and the interface energy includes what that gained; had the two crystals been their only source, with pure elements left over or the alloy's proportions shifted, the same cells would give −2.20 J/m², or less if those elements reacted in turn", "in cells 1, 2 and 3 the thin contact has sheared, changed its structure or lost its order, as most atoms in its middle have left its crystal's sites, and the interface energy includes what that gained", "along (001) this ordered alloy is a stack of pure planes, and the search tried only three of each face's four endings, so which parent compound's layer meets the contact, and a surplus of up to a plane, may come from that limit or from only a slight preference"]}, "run_times": ["structure search with the learned potential PET-MAD, 4 runs (52 to 101 atoms): 360 to 650 s each on 16 vCPUs (AMD EPYC, Intel Xeon).", "r²SCAN relaxation in our DFT code, 3 runs (96 to 101 atoms): 246 to 403 s each on 16 vCPUs (AMD EPYC).", "r²SCAN single point in our DFT code (101 atoms): 581 s on 16 vCPUs (AMD EPYC).", "r²SCAN single point in our DFT code, 2 runs (96 to 99 atoms): 68 to 134 s each on 16 vCPUs (AMD EPYC)."]}